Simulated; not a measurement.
{"formula": "Ba2ErNbO6", "space_group": "Fm-3m", "property": "infrared spectrum", "method": {"name": "r²SCAN, from the harmonic vibrations at Γ and the Born charges", "program": "our DFT code", "known_error": "In our tests of r²SCAN on 200 measured infrared and Raman lines of 41 crystals, half of the frequencies were within 1.6% and nine in ten within 7%, soft ones worst, but no intensity was compared with a measurement; none of those tests used our PAW files with 4f in the core."}, "notes": ["By symmetry, the optical modes are A1g + Eg + 2T2g, seen in Raman spectra alone; 4T1u, seen in infrared spectra alone; and T1g + T2u, seen in neither.", "Only a few kinds of bond are examined in naming a mode's motion, so it may also stretch others.", "The lines are at their harmonic, transverse frequencies, and a negative one is imaginary. Stability away from Γ wasn't calculated. Intensities are areas, averaged over directions and for a mole of the formula as it's written. A relative one has the largest as 100, and is null where symmetry forbids the line. Only the main shares of the kinetic energy are given.", "The remaining notes are on the crystal's structure and ground state.", "Er is calculated as trivalent, with its 4f electrons held in the core, so their moment and levels are left out. Its PAW file is pslibrary's, regenerated with an added f projector that was set by agreement with VASP.", "The gap in r²SCAN is usually too narrow, but the 4f levels that are left out, above all Pr's and Tb's, can really lie inside a wide gap, and make the real one narrower still."], "caution": "Some of these results are doubtful; see the notes after them.", "structure": {"cell": {"a": 8.419}, "sites": [["Ba", "8c", 0.25, 0.25, 0.25], ["Er", "4a", 0, 0, 0], ["Nb", "4b", 0.5, 0.5, 0.5], ["O", "24e", 0.2629, 0, 0]], "relaxed_in": "r²SCAN", "starting_structure": "a calculated one from the Materials Project"}, "values": {"infrared_active_lines": 4, "strongest_line_cm-1": null, "as_calculated_for_the_unstable_structure": {"strongest_line_cm-1": 520, "its_intensity_km_per_mol": 4794, "total_intensity_km_per_mol": 12779, "highest_polar_longitudinal_frequency_cm-1": 701, "lines": [{"frequency_cm-1": -57, "symmetry": "T1g", "relative_intensity": null, "raman_active": false, "kinetic_energy": "O 100%"}, {"frequency_cm-1": 96, "symmetry": "T1u", "relative_intensity": 41, "raman_active": false, "kinetic_energy": "Ba 52%, O 31%"}, {"frequency_cm-1": 97, "symmetry": "T2g", "relative_intensity": null, "raman_active": true, "kinetic_energy": "Ba 99%"}, {"frequency_cm-1": 169, "symmetry": "T1u", "relative_intensity": 82, "raman_active": false, "kinetic_energy": "Er 54%, O 42%"}, {"frequency_cm-1": 188, "symmetry": "T2u", "relative_intensity": null, "raman_active": false, "kinetic_energy": "O 100%"}, {"frequency_cm-1": 293, "symmetry": "T1u", "relative_intensity": 43, "raman_active": false, "kinetic_energy": "Nb 76%"}, {"frequency_cm-1": 378, "symmetry": "T2g", "relative_intensity": null, "raman_active": true, "kinetic_energy": "O 99%"}, {"frequency_cm-1": 520, "symmetry": "T1u", "relative_intensity": 100, "raman_active": false, "kinetic_energy": "O 97%", "motion": "stretches Nb–O"}, {"frequency_cm-1": 555, "symmetry": "Eg", "relative_intensity": null, "raman_active": true, "kinetic_energy": "O 100%", "motion": "stretches Nb–O"}, {"frequency_cm-1": 812, "symmetry": "A1g", "relative_intensity": null, "raman_active": true, "kinetic_energy": "O 100%", "motion": "stretches Nb–O"}]}}, "ground_state": {"method": "r²SCAN", "program": "our DFT code", "energy_above_hull_meV_per_atom": 0, "magnetic_order_without_4f_moments": "none"}, "notes_on_the_results": {"notes": ["The second strongest line, at 169 cm⁻¹, is 82% as strong as the strongest, so a small error could make them change places. No line or strength counts as a value, since the structure is unstable.", "The Born charges, as means over directions and each element's atoms, are 2.73 for Ba, 4.83 for Er, 6.77 for Nb and −2.84 for O. A line's dipole needn't follow from the mean Born charges, since their principal values run from −4.63 to −1.95 for O. A flat surface's strongest phonon polariton, at which the permittivity is −1, lies at 664 cm⁻¹.", "An imaginary frequency means that in r²SCAN the crystal would distort along that vibration. Moving the atoms along the vibration at 57i cm⁻¹ would lower the space group to I4/m, R-3 or C2/m, or further, depending on how its components are combined."]}, "run_times": {"this_property": ["Our DFT code, r²SCAN DFPT Γ-point phonons, permittivity and Born charges with their ground state (10 atoms, 4×4×4 k-mesh, 4×4×4 k-mesh for the field's response in a reduced basis, 8×8×8 k-mesh for the sum of the electric susceptibility): 4.9 min on 4 vCPUs (AMD EPYC)."]}}